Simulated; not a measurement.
{"formula": "Ti2InC", "space_group": "P6_3/mmc", "property": "surface energy and work function", "of": {"face": "(0 0 0 1)", "terminations": ["In, with Ti at 2.42 Å beneath it as cut", "Ti, with C at 1.11 Å beneath it as cut"]}, "method": {"name": "r²SCAN on a slab", "program": "dft", "known_error": "In our r²SCAN tests, work functions were 0.2 eV too low on average and up to 0.7 (37 faces of 16 crystals), and five elements' mean surface energies within 21% of measurement; compounds' are untested."}, "notes": ["The surface stress is rough: in our test on one face of a metal, it went from 0.8 to 1.9 N/m with the mesh and the thickness.", "The cut breaks 35.3 Ti–In (3.02 Å) bonds per nm², for the two new faces together.", "The slab's two sides differ, so its energy and stress are their means, and any pair of numbers is in the order of the terminations.", "The slab is bare and stoichiometric. A learned potential (PET-OMat) chose its cut and starting positions, from which r²SCAN relaxed it, with its middle held. A reconstruction may have been missed, and no other thickness was tried."], "values": {"mean_surface_energy_J_per_m2": 1.89, "work_function_eV": [4.14, 4.68], "mean_tensile_surface_stress_averaged_over_directions_N_per_m": 2.0, "outer_atoms_move_out_from_slab_middle_A": [{"In": 0.01}, {"Ti": -0.01}]}, "structure": {"cell": {"a": 3.132, "c": 14.138}, "sites": [["Ti", "4f", "1/3", "2/3", 0.5785], ["In", "2c", "1/3", "2/3", 0.25], ["C", "2a", 0, 0, 0]], "relaxed_in": "r²SCAN", "starting_structure": "a calculated one from the Materials Project", "slab": {"atoms": 8, "thickness_A": 14.1, "surface_cell": {"a": 3.13, "b": 3.13, "gamma": 120.0}}}, "ground_state": {"method": "r²SCAN", "program": "dft", "energy_above_hull_meV_per_atom": 0, "magnetic_order": "none"}, "run_times": {"this_property": ["The learned potential PET-OMat, first guess at the structure, which DFT may not use (8 atoms): 8 s on 4 vCPUs (Intel Xeon).", "The learned potential PET-OMat, screening and relaxations of candidate slabs, 3 runs (at most 112 atoms): from 64 s (1 face) to 3.1 min (13 faces) on 16 vCPUs (AMD EPYC), summing to 5.5 min.", "r²SCAN relaxation in a fixed cell (8 atoms, 144 k-points, cell with vacuum, 7 steps): 26 s on 4 vCPUs (AMD EPYC).", "r²SCAN relaxation in a fixed cell, 2 runs (32 atoms, 36 k-points, cell with vacuum): 38 s (5 steps) and 2.5 min (7 steps) on 16 vCPUs (AMD EPYC).", "r²SCAN single point, 4 runs (8 atoms): from 34 s (1,620 k-points) to 3.3 min (1,800 k-points) on 4 vCPUs (AMD EPYC), summing to 7.0 min.", "r²SCAN single point, 2 runs (32 atoms, 72 k-points, cell with vacuum): 49 to 80 s each on 16 vCPUs (AMD EPYC).", "Together these used 3.4 vCPU-hours.", "These runs were for 3 cuts of its faces together."]}}